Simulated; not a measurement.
{"formula": "Na2Sr3CeO6", "space_group": "C2/m", "property": "electric field gradients and quadrupole couplings", "method": {"name": "r²SCAN", "program": "dft", "known_error": "In our tests on 74 crystals, 83 quadrupole couplings of various elements lay typically 10% from the measured ones, and within 25% four times in five, though small ones can be far off."}, "notes": ["The gradients are for atoms at rest. Vzz is the tensor's principal value of largest size. A coupling is the size of eQVzz/h, for the isotope's tabulated quadrupole moment Q (Stone, IAEA, INDC(NDS)-0833, 2021). A site's number counts its element's sites in the structure's order.", "Spin–orbit coupling is left out, which can move the gradients at and beside Ce. In our tests it moved some heavy elements' by next to nothing, and Bi's in Bi₂Se₃ by over half.", "The remaining notes are on the crystal's structure and ground state.", "The gap in r²SCAN is typically 20 to 30% too narrow, by our tests."], "caution": "Some of these results are doubtful; see the notes after them.", "structure": {"cell": {"a": 6.152, "b": 10.628, "c": 6.085, "beta": 109.36}, "sites": [["Na", "4g", 0, 0.1654, 0], ["Sr", "2c", 0, 0, 0.5], ["Sr", "4h", 0, 0.3259, 0.5], ["Ce", "2b", 0, 0.5, 0], ["O", "4i", 0.2822, 0, 0.2408], ["O", "8j", 0.232, 0.3488, 0.2409]], "relaxed_in": "r²SCAN", "starting_structure": "a calculated one from the Alexandria database"}, "values": {"sites": {"Na": {"Vzz_1e21_V_per_m2": 0.56, "asymmetry": 0.29, "Vzz_axis": "at 58° to its shortest bond (to O)", "isotope": "23Na", "quadrupole_coupling_size_MHz": 1.4, "highest_NQR_line_MHz": 0.71}, "Sr1": {"Vzz_1e21_V_per_m2": -9.94, "asymmetry": 0.82, "isotope": "87Sr", "quadrupole_coupling_size_MHz": 73.3, "highest_NQR_line_MHz": 11.5}, "Sr2": {"Vzz_1e21_V_per_m2": -5.42, "asymmetry": 0.35, "isotope": "87Sr", "quadrupole_coupling_size_MHz": 40.0, "highest_NQR_line_MHz": 6.6}, "Ce": {"Vzz_1e21_V_per_m2": -5.42, "asymmetry": 0.37}, "O1": {"Vzz_1e21_V_per_m2": -0.53, "asymmetry": 0.86, "isotope": "17O", "quadrupole_coupling_size_MHz": 0.329, "highest_NQR_line_MHz": 0.089}, "O2": {"Vzz_1e21_V_per_m2": 0.37, "asymmetry": 0.45, "isotope": "17O", "quadrupole_coupling_size_MHz": 0.231, "highest_NQR_line_MHz": 0.067}}}, "ground_state": {"method": "r²SCAN", "program": "dft", "energy_above_hull_meV_per_atom": 24, "magnetic_order": "none"}, "notes_on_the_results": {"notes": ["Where the asymmetry is near 1, Vzz's sign and axis say little."]}, "run_times": {"this_property": ["r²SCAN single point with electric field gradients (12 atoms, 6×6×6 k-mesh): 35 s on 4 vCPUs (Intel Xeon)."]}}